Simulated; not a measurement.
{"formula": "CaTiIr2Al", "space_group": "I-4m2", "property": "orbital make-up of the electronic states", "method": {"name": "r²SCAN, with Löwdin's projections of the states", "program": "our DFT code", "known_error": "In our tests on 61 crystals, our DFT code and VASP agreed within 0.05 eV on a centre and 1 point on a share nine times in ten, but another choice of orbitals often changes a share by 10 to 60% of itself, and typically moves a centre by 0.1 eV, or by 0.3 for an early metal's d and 0.7 for a metal's p."}, "notes": ["Our DFT code projects the states on free atoms' orbitals, made orthogonal by Löwdin's method, and our own script averages over energy, so counts and shares are approximate.", "A shell's centre is the mean energy of the middle 80% of its filled states, over all its element's atoms, and its marks are the means around their 10% and 90% points. Its count includes its share of the bonds, so a formally empty shell has one too.", "Energies are from the Fermi level, and states are counted down to −12 eV, or −17 for Ti 3d and Al 3p. A shell may have gaps between its marks, so its centre is a mean and needn't be a level. Weight in a distant band can pull a mark far out, and the centre too.", "Densities of states are of both spins, and are converged to about 5%, except beside narrow peaks and in dips. Those at the Fermi level are averaged over about 0.1 eV, so beside a steep edge they take in its tail.", "The rest of the states lies in shells that aren't named, such as most elements' outer s, or in no orbital, as between the atoms. Most metals' empty p shells aren't projected on, so their neighbours' counts and shares take in part of that weight.", "The empty d shell of Ca is projected on for the shares, and not for the counts.", "The d shell of Ca is wide enough to take in part of the neighbours' states, so its weight at the Fermi level can be too high.", "These states are calculated without spin–orbit coupling, which would split Ir 5d."], "structure": {"cell": {"a": 4.097, "c": 11.091}, "sites": [["Ca", "2a", 0, 0, 0], ["Ti", "2c", 0, 0.5, 0.25], ["Ir", "4e", 0, 0, 0.3841], ["Al", "2d", 0, 0.5, 0.75]], "relaxed_in": "r²SCAN", "starting_structure": "a calculated one from the Alexandria database"}, "values": {"filled_shells": {"Ti 3d": {"electrons_per_atom": 2.8, "centre_eV": -2.39, "lower_mark_eV": -4.4, "upper_mark_eV": -0.3}, "Ir 5d": {"electrons_per_atom": 8.2, "centre_eV": -2.99, "lower_mark_eV": -4.3, "upper_mark_eV": -1.7}, "Al 3p": {"electrons_per_atom": 2.3, "centre_eV": -3.53, "lower_mark_eV": -5.5, "upper_mark_eV": -1.0}}, "states_at_the_fermi_level_per_eV_per_atom": 0.53, "mean_states_per_eV_per_atom_in_ranges_from_the_fermi_level": {"−1.5 to 0 eV": 0.42, "−0.3 to 0 eV": 0.52, "0 to 0.3 eV": 0.51, "0 to 1.5 eV": 0.65}, "shares_at_the_fermi_level_percent": {"Ti 3d": 32, "Ir 5d": 21, "Ca 3d": 10, "Al 3p": 10, "the rest": 27}, "states_at_the_fermi_level_per_eV_per_atom_of_its_element": {"Ca 3d": 0.26, "Ti 3d": 0.86, "Ir 5d": 0.28, "Al 3p": 0.26}}, "ground_state": {"method": "r²SCAN", "program": "our DFT code", "energy_above_hull_meV_per_atom": 25, "magnetic_order": "none"}, "notes_on_the_results": {"notes": ["Within 1.5 eV of the Fermi level the density of states, per eV and atom and averaged over about 0.1 eV, is highest (1.06) at +0.70 eV. It stays above half of that from +0.18 to +1.23 eV. Within 1.5 eV of the Fermi level it is lowest (0.32) at −0.45 eV."]}, "run_times": {"this_property": ["Our DFT code, r²SCAN single point with density of states, 2 runs (5 atoms, 9×9×9 k-mesh, 17×17×17 k-mesh for the density of states): 53 to 56 s each on 4 vCPUs (AMD EPYC).", "Of these, the runs added for the analysis of the shells (methods run: r²SCAN) used 3.7 vCPU-minutes.", "Of these, the runs added for the analysis of the Fermi level (methods run: r²SCAN) used 3.5 vCPU-minutes.", "A calculation may also rest on runs that weren't added for it."]}}